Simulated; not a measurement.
{"material": "amorphous Hf₆₂Al₂₃Si₁₅ oxide", "family": "amorphous high-κ oxides", "design": {"base": "Hf", "second": "Si", "second_percent": 15, "third": "Al", "third_percent": 23, "fourth": null, "fourth_percent": 0, "nitrogen": 0}, "nominal_atomic_percent": {"Al": 7.97, "Hf": 21.49, "O": 65.34, "Si": 5.2}, "method": "The learned potential PET-MAD-S 1.6 cooled 6 melts of about 100 atoms (starting temperature 4100 to 4500 K) at 90 to 99 K/ps, with its pressure corrected to DFT's, to 45% of their starting temperature, and then to 300 K in a few ps. r²SCAN+rVV10 then relaxed each glass's atoms and volume at 0 K. Springs kept the hot anions from pairing. So fast a quench leaves more disorder than a real glass has, and the composition may really crystallise or unmix. VASP then calculated the cells in r²SCAN+rVV10 at one k-point, without spin. A cell counts as relaxed if no force is over 0.15 eV/Å. A learned potential proposes how the ions follow a strain or a field, and directions in which it slides are pinned. That can leave one cell's modulus a fifth too high. The moduli are Voigt's averages, an upper bound. Neighbours are counted within 1.32 times the cation's usual distance to its three nearest anions, and their means are over the cations. The mean bond length averages each kind of bond's median. The formation energy is from the elements' crystals and molecules, whose runs had their own cutoff and k-meshes, with no correction. The electrons' responses are plain r²SCAN's. The spectrum is of independent electrons on a finer mesh, with the empty bands raised by HSE06's shift. Tauc's line is fitted where α is 30,000 to 200,000 per cm, and no gap is given where it ends well below the cells' lowest transitions. The index is at 633 nm, from ε∞ in a finite field, with that spectrum's dispersion.", "check_against_measurements": {"summary": "Against measurements on dense films and bulk glasses of oxides and oxynitrides, this method's mean error, and its root-mean-square error in a change, were: density 1% low and 5% (45 cases); Young's modulus 18% low and 21% (29 cases); index 1% high and 3% (34 cases); dielectric constant κ 3% low and 37% (76 cases); Tauc gap 13% low and 23% (31 cases, and 1 with no value). Over amorphous materials of all sorts, they were 1% high and 2% for 50 bond lengths, and 1% high and 13% for 53 coordination numbers. No formation energy or thermal conductivity was compared.", "properties": {"density": {"bar": "met", "least_change_taken_as_resolved": "12%"}, "Young's modulus": {"bar": "missed, with an error in a change of 21% (23% among films), against a bar of 11% and 64% for predicting no change", "least_change_taken_as_resolved": "26%"}, "refractive index": {"bar": "missed, with an error in a change of 4.1% among films, against a bar of 3.5% and 19% for predicting no change", "least_change_taken_as_resolved": "7%"}, "dielectric constant κ": {"bar": "missed, with an error in a change of 37% (45% among films), against a bar of 15% and 90% for predicting no change", "least_change_taken_as_resolved": "57%"}, "Tauc gap": {"bar": "missed, with an error in a change of 23%, against a bar of 9% and 39% for predicting no change", "least_change_taken_as_resolved": "26%"}, "mean bond length": {"bar": "missed, with an error in a change of 2.7% among films, against a bar of 2% and 22% for predicting no change", "least_change_taken_as_resolved": "4%"}, "mean coordination number": {"bar": "missed, with an error in a change of 13% (15% among films), against a bar of 10% and 69% for predicting no change", "least_change_taken_as_resolved": "17%"}}}, "density_g_per_cm3": {"mean": 7.177, "standard_error": 0.088, "cells": 6}, "youngs_modulus_gpa": {"mean": 132.723, "standard_error": 6.463, "cells": 6}, "refractive_index": {"mean": 1.939, "standard_error": 0.006, "cells": 4}, "static_dielectric_constant": {"mean": 14.689, "standard_error": 0.394, "cells": 4}, "tauc_gap_ev": {"mean": 5.709, "standard_error": 0.061, "cells": 4}, "mean_coordination": {"mean": 5.495, "standard_error": 0.042, "cells": 6}, "mean_bond_length_angstrom": {"mean": 1.992, "standard_error": 0.002, "cells": 6}, "formation_energy_ev_per_atom": {"mean": -3.486, "standard_error": 0.006, "cells": 6}, "reuss_lower_bound_on_youngs_modulus_gpa": 110.497, "neighbours": {"Al": {"O": {"number": 4.604, "median_distance_angstrom": 1.805}}, "Hf": {"O": {"number": 6.178, "median_distance_angstrom": 2.1}}, "O": {"Al": {"number": 0.564, "median_distance_angstrom": 1.805}, "Hf": {"number": 2.033, "median_distance_angstrom": 2.1}, "Si": {"number": 0.319, "median_distance_angstrom": 1.633}}, "Si": {"O": {"number": 4.032, "median_distance_angstrom": 1.633}}}, "spectrum": {"note": "Near and below the gap it includes the defect states that so fast a quench leaves.", "photon_energy_ev": [4.7, 5.2, 5.7, 6.2, 6.7, 7.2, 7.7, 8.2, 8.7], "epsilon_2": [0.0, 0.0, 0.025, 0.264, 0.958, 2.083, 3.292, 4.013, 4.257]}, "notes_on_the_results": {"remarks": ["HSE06's highest filled and lowest empty levels at Γ, which may be a defect's, lie 5.56, 5.58, 5.56, 5.71 eV apart in the cells. It puts the six levels on each side of the gap 1.14 eV further apart, on average, than r²SCAN does.", "Tauc's line is fitted to the cells' mean r²SCAN spectrum of independent electrons, raised by that much, where α is 30,000 to 200,000 cm⁻¹. α first reaches 10,000 cm⁻¹ at 5.85 eV and 100,000 cm⁻¹ at 6.60 eV.", "The cells' own indices are 1.933, 1.939, 1.955, 1.930, and those cells' mean density is 7.307 g/cm³."]}, "run_times": ["melt and quench on the learned potential PET-MAD-S 1.6 (with VASP's single points, to correct its pressure), 6 runs (98 to 104 atoms): 6,242 to 7,111 s each on 4 vCPUs (AMD EPYC).", "r²SCAN+rVV10 relaxation in VASP, 6 runs (98 to 104 atoms): 229 to 484 s each on 16 vCPUs (AMD EPYC, Intel Xeon).", "r²SCAN response to a field in VASP, 4 runs (98 to 101 atoms): 1,042 to 3,286 s each on 16 vCPUs (AMD EPYC).", "r²SCAN+rVV10 force constants in VASP, 4 runs (98 to 101 atoms): 578 to 1,061 s each on 16 vCPUs (AMD EPYC).", "r²SCAN+rVV10 elastic constants in VASP, 6 runs (98 to 104 atoms): 750 to 2,169 s each on 16 vCPUs (AMD EPYC).", "HSE06 levels in VASP, 4 runs (98 to 101 atoms): 135 to 528 s each on 16 vCPUs (AMD EPYC, Intel Xeon).", "r²SCAN optical spectrum in VASP, 4 runs (98 to 101 atoms): 451 to 690 s each on 16 vCPUs (AMD EPYC, Intel Xeon)."]}